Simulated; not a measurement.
{"formula": "Ge0.5In0.5Te", "space_group": "Fm-3m", "property": "random alloy", "of": {"alloy": "Ge1-xInxTe", "x": 0.5}, "method": {"name": "r²SCAN+rVV10 on a special quasirandom cell of 60 atoms, at 0 K and without the entropy of mixing", "program": "The DFT code, and icet 4.0 for the arrangement", "known_error": "We have no test on such alloys, and in our tests on eight alloys of two metals, the mixing energy missed the measured or fitted one by 17 meV per atom on average, and by 48 in Cu–Au."}, "notes": ["Ge and In differ by an odd number of valence electrons. The cell has no spin and no defect to compensate that, where a real alloy may trap or compensate its carriers.", "Neither end member was found to have moments, and the cell was calculated without spin.", "The distances are means over each shared site's 6 nearest atoms.", "The formation energy is relative to fcc In, diamond Ge and trigonal Te."], "caution": "Some of these results are doubtful; see the notes after them.", "values": {"mixing_energy_meV_per_atom": 9.9, "interaction_parameter_eV_per_shared_site": 0.079, "formation_energy_eV_per_atom": -0.195, "density_g_per_cm3": 6.53, "volume_Å3_per_atom": 28.15, "volume_above_vegards_law_percent": 0.8, "mean_nearest_neighbour_distances_Å": {"Ge–Te": 3.01, "In–Te": 3.08}}, "structure": {"cell": {"a": 6.084}, "sites": [[{"Ge": 0.5, "In": 0.5}, "4a", 0, 0, 0], ["Te", "4b", 0.5, 0.5, 0.5]], "relaxed_in": "r²SCAN+rVV10", "starting_structure": "one between the relaxed GeTe and InTe, both begun in the structure of GeTe, which is a calculated one from the Materials Project"}, "ground_state": {"method": "r²SCAN+rVV10", "program": "dft", "energy_above_hull_meV_per_atom": 90}, "notes_on_the_results": {"notes": ["The cell has no gap in r²SCAN+rVV10, so HSE06 wasn't run.", "By a learned potential, GeTe would distort in this structure and gain 24 meV per atom. Its energy and volume leave that out, while the alloy's cell was free to distort, so the mixing energy may be too low, and the departure from Vegard's law may be the distortion's.", "Among measured and predicted phases the hull is of In2Te3 (Cc), InGeTe3 (P-31m) and Ge, and lies 80 meV per atom below the end members in this structure, from which the mixing energy is taken.", "The mixing energy takes the end members on their usual meshes, and would be 12.7 meV per atom with them on the cell's own k-points. In our tests on small cells of metals, the k-points left errors of up to 4 meV per atom in the mixing energy.", "The structure is the supercell's average, in GeTe's symmetry, and the atoms lie up to 0.19 Å from its sites. A learned potential took the relaxation's first steps, and DFT finished it.", "Another structure of this formula, one from the Materials Project in space group R-3m, lies 1 meV per atom above the crystal, which counts as a tie, and has nearly the same volume."]}, "run_times": {"this_property": ["r²SCAN+rVV10 single point, 3 runs (2 atoms): from 3 s (6×6×6 k-mesh, spin-polarised) to 5 s (6×6×6 k-mesh) on 4 vCPUs (AMD EPYC), summing to 11 s.", "r²SCAN+rVV10 relaxation (2 atoms, 7×7×7 k-mesh, 4 steps): 3 s on 4 vCPUs (AMD EPYC).", "r²SCAN+rVV10 single point with band energies, 6 runs (2 atoms, 432 k-points): from 2 s (bands at 34 k-points) to 4 s (bands at 3 k-points) on 4 vCPUs (AMD EPYC), summing to 16 s.", "r²SCAN+rVV10+SOC single point with band energies (2 atoms, 6×6×6 k-mesh, bands at 9 k-points): 6 s on 4 vCPUs (AMD EPYC).", "r²SCAN+rVV10+SOC single point with density of states (2 atoms, 14×14×14 k-mesh): 12 s on 16 vCPUs (AMD EPYC).", "The learned potential PET-MAD, first guess at the structure, which DFT may not use (2 atoms): 7 s on 4 vCPUs (AMD EPYC).", "r²SCAN+rVV10 single point, 5 runs (2 atoms): from 4 s (5×5×5 k-mesh, spin-polarised) to 23 s (1,920 k-points) on 4 vCPUs (Intel Xeon), summing to 55 s.", "r²SCAN+rVV10 single point (60 atoms, 4×4×4 k-mesh): 6.6 min on 16 vCPUs (Intel Xeon).", "r²SCAN+rVV10 relaxation, 3 runs (2 atoms): from 6 s (15×15×15 k-mesh, 4 steps) to 12 s (12×12×12 k-mesh, spin-polarised, 5 steps) on 4 vCPUs (Intel Xeon), summing to 26 s.", "r²SCAN+rVV10 relaxation (60 atoms, 3×3×3 k-mesh, 7 steps): 5.3 min on 16 vCPUs (Intel Xeon).", "r²SCAN+rVV10 single point with band energies (2 atoms, 9×9×9 k-mesh, bands at 132 k-points): 3 s on 4 vCPUs (Intel Xeon).", "The learned potential PET-MAD, relaxations of the shaken end members, with the choice of their supercell (60 atoms): 43 s on 4 vCPUs (AMD EPYC).", "icet and the learned potential PET-MAD, search for a special quasirandom structure, and its relaxation to start DFT from (60 atoms): 32 s on 4 vCPUs (AMD EPYC).", "Together these used 3.4 vCPU-hours.", "Of these, the runs added for a random alloy's supercell (methods run: r²SCAN+rVV10, a learned potential) used 3.4 vCPU-hours.", "A calculation may also rest on runs that weren't added for it.", "Its runs, timed or not, include those on its pure end members."]}}